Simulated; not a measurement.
{"fragment": "Al(CH3)2Br", "formula": "AlC2H6Br", "face": "Al₃Sc(111)", "about": "Part of a network of reactions for the thermal atomic layer deposition of Al3Sc on itself. The slab was cut from the crystal at rev-vdW-DF2's lattice (a = 4.094 Å), and is 7.3 Å thick, with its lowest 50% of atoms held and Al and Sc outermost. In rev-vdW-DF2 it had the lowest surface energy of 9 endings of 5 low-index faces that aren't polar, each in its smallest cell, at chemical potentials midway between those of the film's equilibria with its two neighbouring solids. In rev-vdW-DF2's tests of this slab with Cl, CO and an adatom, a finer k-mesh than the energies' moved an energy of adsorption by up to 0.03 eV (2.3%), a wider cell (where the site was the same) by 0.04 eV (2.8%), and more held layers by 0.11 eV (7.6%), where the percentages are of those energies' mean size.", "method": "Plane-wave PAW DFT. rev-vdW-DF2 made the structures and vibrations, from starts that learned potentials proposed, and r²SCAN+rVV10, optB88-vdW and RPBE are single points on those structures. optB88-vdW is close kin to rev-vdW-DF2, so their agreement shows little, and RPBE has no dispersion, so it binds large fragments too weakly. A star marks what is adsorbed. Each fragment is alone in its cell on a clean face, where a film that grows is crowded and rough. Energies are electronic, with no zero-point energy unless they say so. The slab is Al48Sc16, with its lowest 32 atoms held, in a cell of 1.16 nm² by 25 Å, with a dipole correction. Its k-mesh is 2×2 shifted for structures and 3×3 shifted for energies, which are extrapolated from a Gaussian smearing of 0.2 eV. Each energy had a search for lower electronic states. rev-vdW-DF2's also tested for a magnet, and the other methods have spin only where it found one. Free molecules and solids were relaxed in rev-vdW-DF2 too, in cells and meshes of their own, and each method has one cutoff for them and the slab. Atoms count as bonded within 1.22 times the sum of their covalent radii plus 0.1 Å, and hollows of different stacking aren't told apart. Wavenumbers are with the slab held still, so by the reduced mass the stretch of a bond to one of its atoms is too low, by up to about half where that atom is much the lighter.", "search": "The learned potential PET-MAD relaxed 112 starts, which were made by docking it at random sites. It then tried 64 changes to the lowest. Another learned potential relaxed 144 more starts. DFT relaxed 5 of the proposed structures.", "known_errors": ["Against 9 binding energies of H, O and small molecules on Ru, Rh and Ir, derived from measurements, the mean absolute error was 0.33 eV (29% of the mean size) in rev-vdW-DF2, 0.49 (43%) in r²SCAN+rVV10, 0.33 (29%) in optB88-vdW and 0.29 (25%) in RPBE. In rev-vdW-DF2, all of them were too strong. RPBE's error is mostly that of NH₃ and two alkanes, which it binds too weakly or not at all. In rev-vdW-DF2, 7 differences between them of over 0.2 eV (0.61 on average) were 25% off, and 100% had the right sign. So rev-vdW-DF2 missed our pass mark (0.2 eV and 25%, with differences under 50% off and 85% right in sign). Trends between faces are barely tested. No measured case had a halogen, a precursor or a large ligand, or was on Mo or a compound.", "In all 26 whole reactions that were checked against tabulated enthalpies (of metal halides, carbonyls and RuO₄), all four methods put the way from the gaseous precursor to the film too far uphill, by a mean 1.6 to 1.9 eV a molecule (47% to 57% of the mean size). Their spread doesn't show this error, and how it's shared among the steps is unknown.", "A random 75 early fragments were searched again, about three times as hard and from another seed. In rev-vdW-DF2 that found a state over 0.1 eV lower (3% of a mean formation energy) in 6 of them, by at most 0.8 eV. The larger ones among them had had about 50 to 65 starts on PET-MAD, where later ones have 112."], "adsorption_energy_eV": {"reaction": "Al(CH3)2Br(g) → Al(CH3)2Br*", "rev-vdW-DF2": -1.47, "r²SCAN+rVV10": -1.53, "optB88-vdW": -1.52, "RPBE": -0.6, "range": "0.93 eV, 73% of their mean size (0.06 eV without RPBE)", "signs": "agree"}, "formation_energy_eV": {"reaction": "Al(solid) + HBr(g) + 2 CH4(g) → Al(CH3)2Br* + 1.5 H2(g)", "rev-vdW-DF2": -1.32, "r²SCAN+rVV10": -1.31, "optB88-vdW": -1.58, "RPBE": -0.36, "range": "1.22 eV, 107% of their mean size (0.27 eV without RPBE)", "signs": "agree"}, "desorption": {"about": "Whole, by detailed balance with an ideal gas, assuming that every collision sticks with no barrier, on 15 sites a nm². It may react sooner. The adsorbate's atoms vibrate harmonically on a rigid slab, with imaginary modes and those under 50 cm⁻¹ raised to that, which understates the entropy of what is loosely bound.", "°C": [200, 300, 400], "rev-vdW-DF2_zero_point_change_on_adsorbing_eV": 0.01, "free_energy_of_adsorption_at_10_Pa_eV": {"rev-vdW-DF2": [-0.13, 0.14, 0.41], "r²SCAN+rVV10": [-0.19, 0.08, 0.35], "optB88-vdW": [-0.17, 0.09, 0.36], "RPBE": [0.74, 1.01, 1.28]}, "log10_rate_constant_per_s": {"rev-vdW-DF2": [2.5, 5.1, 6.8], "r²SCAN+rVV10": [1.8, 4.5, 6.4], "optB88-vdW": [2.0, 4.6, 6.5], "RPBE": [11.8, 12.7, 13.3], "range": [10.0, 8.2, 6.9], "range_without_RPBE": [0.7, 0.6, 0.4]}}, "in_rev-vdW-DF2": {"bonded": "Al to 2 Al and 1 Sc; Br to 1 Sc", "bonds_to_the_slab_Å": {"Al1–Al(s)": [2.94, 2.94], "Al1–Sc(s)": [3.26], "Br2–Sc(s)": [2.71]}, "own_bonds_Å": {"Al1–Br2": 2.47, "Al1–C3": 1.98, "Al1–C7": 1.98}, "bader_charge_e": -0.4, "bader_charges_e": {"Al1": 1.82, "Br2": -0.76, "C3": -0.7, "C7": -0.7}, "work_function_eV": {"clean": 4.43, "with_it": 4.63}, "d_band_centre_of_the_bonded_atoms_when_clean_eV": 1.95, "largest_move_of_a_slab_atom_Å": 0.19, "wavenumbers_cm-1": "15 34 47 98 110 114 118 134 156 162 196 247 545 580 602 650 653 713 1156 1162 1387 1389 1393 1399 2911 2912 2980 2981 3007 3008", "structure_Å": "Al1 0.00 0.00 2.49; Br2 -0.05 2.46 2.67; C3 -1.68 -0.66 3.32; H4 -1.81 -1.74 3.16; H5 -1.59 -0.50 4.41; H6 -2.58 -0.15 2.97; C7 1.69 -0.61 3.33; H8 2.59 -0.07 2.97; H9 1.85 -1.69 3.18; H10 1.60 -0.43 4.41; Sc(s) -0.01 2.10 -0.01; Al(s) -1.46 -0.44 -0.03; Al(s) 1.45 -0.42 -0.03"}, "doubts": ["Some of these results are doubtful; see the notes after them."], "notes_on_the_results": {"doubts": ["In DFT 2 of its 5 starts didn't stay whole, and the lowest of those became Al(CH3)2* + Br*, so this minimum may be a high and short-lived one, whose energy is no guide to how strongly the face binds it."]}, "run_times": ["a search for a fragment's poses with the learned potential PET-MAD (74 atoms): 504 s on 16 vCPUs (AMD EPYC).", "relaxations with a learned potential, and not DFT (74 atoms): 9 s on one shared H100.", "rev-vdW-DF2 relaxation of a slab, 6 runs (64 to 74 atoms): 17 to 158 s each on 16 vCPUs (AMD EPYC, Intel Xeon).", "rev-vdW-DF2 single point on a slab, with a search for lower electronic states, 3 runs (64 to 74 atoms): 14 to 282 s each on 16 vCPUs (AMD EPYC).", "r²SCAN+rVV10 single point on a slab, with a search for lower electronic states, 2 runs (64 to 74 atoms): 59 to 127 s each on 16 vCPUs (AMD EPYC).", "optB88-vdW single point on a slab, with a search for lower electronic states, 2 runs (64 to 74 atoms): 23 to 38 s each on 16 vCPUs (AMD EPYC).", "RPBE single point on a slab, with a search for lower electronic states, 2 runs (64 to 74 atoms): 12 to 62 s each on 16 vCPUs (AMD EPYC, Intel Xeon).", "rev-vdW-DF2 force constants of an adsorbate by finite differences in the DFT code, 2 runs (74 atoms): 397 to 494 s each on 16 vCPUs (AMD EPYC)."]}